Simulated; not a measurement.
{"series": "on hydroxylated α-Al₂O₃(0001), with 15.3 bridging OH per nm²: a surface O displaces CO from a precursor of Co", "what_changes": "the rest of the precursor", "about": "These values are gathered from the members' own records, and the series may have further members that aren't given here. A pair of members is compared in the methods that have both. The methods disagree on it if two put it in opposite orders, each by more than any stated margin, and it's otherwise too close to tell if one is within that margin. Signs are counted likewise. A percentage is null where the mean size is within the margin. Agreement between methods doesn't show that they're right.", "quantities": [{"quantity": "the barrier from the lowest earlier minimum on the surface to the saddle, in eV", "methods_and_checks": ["Plane-wave PAW DFT on slabs in the DFT code, with no zero-point terms. A learned potential proposed the structures, r²SCAN+rVV10 converged them, and any other method is a single point on those. This sort of step hasn't been checked against measurements. Where 17 of our saddles' energies from the gas were set against experiments, mostly for small molecules on silicon and metals, r²SCAN+rVV10 was off by 0.38 eV on average (70% of their mean size), and too low in 16. On the same structures the error was 0.30 eV (55%) in rev-vdW-DF2, 0.28 eV (51%) in RPBE. RPBE has no dispersion term, so can put a state that dispersion binds, as it does a large adsorbed molecule, far too high. The methods' agreement is therefore also counted without it."], "members": [{"member": "Co(CO)₃(NO)", "r²SCAN+rVV10": 1.43, "HSE06-D3(BJ)": 1.3, "rev-vdW-DF2": 1.35, "RPBE": 1.56, "ωB97M-V": 1.21}, {"member": "CoCp(CO)₂", "note": "Its own record lists a doubt.", "r²SCAN+rVV10": 1.83, "HSE06-D3(BJ)": 1.47, "rev-vdW-DF2": 1.9, "RPBE": 2.12}], "agreement": {"margin": 0.03, "all methods but RPBE": {"on_each_member's_sign": {"agree": 2, "disagree": 0}, "on_each_pair's_order": {"agree": 1, "disagree": 0}}, "all methods": {"on_each_member's_sign": {"agree": 2, "disagree": 0}, "on_each_pair's_order": {"agree": 1, "disagree": 0}}, "HSE06-D3(BJ) against r²SCAN+rVV10": {"on_each_member's_sign": {"agree": 2, "disagree": 0}, "on_each_pair's_order": {"agree": 1, "disagree": 0}, "mean_difference": -0.245, "mean_absolute_difference_as_percent_of_the_mean_size": 15.0, "mean_absolute_difference_in_changes_between_members_as_percent_of_their_mean_size": 57.5}, "rev-vdW-DF2 against r²SCAN+rVV10": {"on_each_member's_sign": {"agree": 2, "disagree": 0}, "on_each_pair's_order": {"agree": 1, "disagree": 0}, "mean_difference": -0.005, "mean_absolute_difference_as_percent_of_the_mean_size": 4.6, "mean_absolute_difference_in_changes_between_members_as_percent_of_their_mean_size": 37.5}, "RPBE against r²SCAN+rVV10": {"on_each_member's_sign": {"agree": 2, "disagree": 0}, "on_each_pair's_order": {"agree": 1, "disagree": 0}, "mean_difference": 0.21, "mean_absolute_difference_as_percent_of_the_mean_size": 12.9, "mean_absolute_difference_in_changes_between_members_as_percent_of_their_mean_size": 40.0}}}, {"quantity": "the largest rise on the whole way from the reactants to the products, any desorption included, in eV", "methods_and_checks": ["Plane-wave PAW DFT on slabs in the DFT code, with no zero-point terms. A learned potential proposed the structures, r²SCAN+rVV10 converged them, and any other method is a single point on those. This sort of step hasn't been checked against measurements. Where 17 of our saddles' energies from the gas were set against experiments, mostly for small molecules on silicon and metals, r²SCAN+rVV10 was off by 0.38 eV on average (70% of their mean size), and too low in 16. On the same structures the error was 0.30 eV (55%) in rev-vdW-DF2, 0.28 eV (51%) in RPBE. RPBE has no dispersion term, so can put a state that dispersion binds, as it does a large adsorbed molecule, far too high. The methods' agreement is therefore also counted without it."], "members": [{"member": "Co(CO)₃(NO)", "r²SCAN+rVV10": 1.43, "HSE06-D3(BJ)": 1.3, "rev-vdW-DF2": 1.35, "RPBE": 1.9, "ωB97M-V": 1.21}, {"member": "CoCp(CO)₂", "note": "Its own record lists a doubt.", "r²SCAN+rVV10": 1.88, "HSE06-D3(BJ)": 1.65, "rev-vdW-DF2": 1.9, "RPBE": 2.36}], "agreement": {"margin": 0.03, "all methods but RPBE": {"on_each_member's_sign": {"agree": 2, "disagree": 0}, "on_each_pair's_order": {"agree": 1, "disagree": 0}}, "all methods": {"on_each_member's_sign": {"agree": 2, "disagree": 0}, "on_each_pair's_order": {"agree": 1, "disagree": 0}}, "HSE06-D3(BJ) against r²SCAN+rVV10": {"on_each_member's_sign": {"agree": 2, "disagree": 0}, "on_each_pair's_order": {"agree": 1, "disagree": 0}, "mean_difference": -0.18, "mean_absolute_difference_as_percent_of_the_mean_size": 10.9, "mean_absolute_difference_in_changes_between_members_as_percent_of_their_mean_size": 22.2}, "rev-vdW-DF2 against r²SCAN+rVV10": {"on_each_member's_sign": {"agree": 2, "disagree": 0}, "on_each_pair's_order": {"agree": 1, "disagree": 0}, "mean_difference": -0.03, "mean_absolute_difference_as_percent_of_the_mean_size": 3.0, "mean_absolute_difference_in_changes_between_members_as_percent_of_their_mean_size": 22.2}, "RPBE against r²SCAN+rVV10": {"on_each_member's_sign": {"agree": 2, "disagree": 0}, "on_each_pair's_order": {"agree": 1, "disagree": 0}, "mean_difference": 0.475, "mean_absolute_difference_as_percent_of_the_mean_size": 28.7, "mean_absolute_difference_in_changes_between_members_as_percent_of_their_mean_size": 2.2}}}, {"quantity": "the saddle's energy from the gas, in eV", "methods_and_checks": ["Plane-wave PAW DFT on slabs in the DFT code, with no zero-point terms. A learned potential proposed the structures, r²SCAN+rVV10 converged them, and any other method is a single point on those. This sort of step hasn't been checked against measurements. Where 17 of our saddles' energies from the gas were set against experiments, mostly for small molecules on silicon and metals, r²SCAN+rVV10 was off by 0.38 eV on average (70% of their mean size), and too low in 16. On the same structures the error was 0.30 eV (55%) in rev-vdW-DF2, 0.28 eV (51%) in RPBE. RPBE has no dispersion term, so can put a state that dispersion binds, as it does a large adsorbed molecule, far too high. The methods' agreement is therefore also counted without it."], "members": [{"member": "Co(CO)₃(NO)", "r²SCAN+rVV10": 0.92, "HSE06-D3(BJ)": 0.74, "rev-vdW-DF2": 0.97, "RPBE": 1.9, "ωB97M-V": 0.69}, {"member": "CoCp(CO)₂", "note": "Its own record lists a doubt.", "r²SCAN+rVV10": 1.01, "HSE06-D3(BJ)": 0.6, "rev-vdW-DF2": 1.2, "RPBE": 2.36}], "agreement": {"margin": 0.03, "all methods but RPBE": {"on_each_member's_sign": {"agree": 2, "disagree": 0}, "on_each_pair's_order": {"agree": 0, "disagree": 1}}, "all methods": {"on_each_member's_sign": {"agree": 2, "disagree": 0}, "on_each_pair's_order": {"agree": 0, "disagree": 1}}, "HSE06-D3(BJ) against r²SCAN+rVV10": {"on_each_member's_sign": {"agree": 2, "disagree": 0}, "on_each_pair's_order": {"agree": 0, "disagree": 1}, "mean_difference": -0.295, "mean_absolute_difference_as_percent_of_the_mean_size": 30.6, "mean_absolute_difference_in_changes_between_members_as_percent_of_their_mean_size": 255.6}, "rev-vdW-DF2 against r²SCAN+rVV10": {"on_each_member's_sign": {"agree": 2, "disagree": 0}, "on_each_pair's_order": {"agree": 1, "disagree": 0}, "mean_difference": 0.12, "mean_absolute_difference_as_percent_of_the_mean_size": 12.4, "mean_absolute_difference_in_changes_between_members_as_percent_of_their_mean_size": 155.6}, "RPBE against r²SCAN+rVV10": {"on_each_member's_sign": {"agree": 2, "disagree": 0}, "on_each_pair's_order": {"agree": 1, "disagree": 0}, "mean_difference": 1.16, "mean_absolute_difference_as_percent_of_the_mean_size": 120.7, "mean_absolute_difference_in_changes_between_members_as_percent_of_their_mean_size": 411.1}}}, {"quantity": "the adsorption energy, in eV", "methods_and_checks": ["Plane-wave PAW DFT on slabs in the DFT code, with no zero-point terms. A learned potential proposed the structures, r²SCAN+rVV10 converged them, and any other method is a single point on those. This sort of step hasn't been checked against measurements. Where 17 of our saddles' energies from the gas were set against experiments, mostly for small molecules on silicon and metals, r²SCAN+rVV10 was off by 0.38 eV on average (70% of their mean size), and too low in 16. On the same structures the error was 0.30 eV (55%) in rev-vdW-DF2, 0.28 eV (51%) in RPBE. RPBE has no dispersion term, so can put a state that dispersion binds, as it does a large adsorbed molecule, far too high. The methods' agreement is therefore also counted without it."], "members": [{"member": "Co(CO)₃(NO)", "r²SCAN+rVV10": -0.51, "HSE06-D3(BJ)": -0.56, "rev-vdW-DF2": -0.38, "RPBE": 0.34, "ωB97M-V": -0.52}, {"member": "CoCp(CO)₂", "note": "Its own record lists a doubt.", "r²SCAN+rVV10": -0.82, "HSE06-D3(BJ)": -0.87, "rev-vdW-DF2": -0.7, "RPBE": 0.24}], "agreement": {"margin": 0.03, "all methods but RPBE": {"on_each_member's_sign": {"agree": 2, "disagree": 0}, "on_each_pair's_order": {"agree": 1, "disagree": 0}}, "all methods": {"on_each_member's_sign": {"agree": 0, "disagree": 2}, "on_each_pair's_order": {"agree": 1, "disagree": 0}}, "HSE06-D3(BJ) against r²SCAN+rVV10": {"on_each_member's_sign": {"agree": 2, "disagree": 0}, "on_each_pair's_order": {"agree": 1, "disagree": 0}, "mean_difference": -0.05, "mean_absolute_difference_as_percent_of_the_mean_size": 7.5, "mean_absolute_difference_in_changes_between_members_as_percent_of_their_mean_size": 0.0}, "rev-vdW-DF2 against r²SCAN+rVV10": {"on_each_member's_sign": {"agree": 2, "disagree": 0}, "on_each_pair's_order": {"agree": 1, "disagree": 0}, "mean_difference": 0.125, "mean_absolute_difference_as_percent_of_the_mean_size": 18.8, "mean_absolute_difference_in_changes_between_members_as_percent_of_their_mean_size": 3.2}, "RPBE against r²SCAN+rVV10": {"on_each_member's_sign": {"agree": 0, "disagree": 2}, "on_each_pair's_order": {"agree": 1, "disagree": 0}, "mean_difference": 0.955, "mean_absolute_difference_as_percent_of_the_mean_size": 143.6, "mean_absolute_difference_in_changes_between_members_as_percent_of_their_mean_size": 67.7}}}, {"quantity": "the reaction energy, in eV", "methods_and_checks": ["Plane-wave PAW DFT on slabs in the DFT code, with no zero-point terms. A learned potential proposed the structures, r²SCAN+rVV10 converged them, and any other method is a single point on those. This sort of step hasn't been checked against measurements. Where 17 of our saddles' energies from the gas were set against experiments, mostly for small molecules on silicon and metals, r²SCAN+rVV10 was off by 0.38 eV on average (70% of their mean size), and too low in 16. On the same structures the error was 0.30 eV (55%) in rev-vdW-DF2, 0.28 eV (51%) in RPBE. RPBE has no dispersion term, so can put a state that dispersion binds, as it does a large adsorbed molecule, far too high. The methods' agreement is therefore also counted without it."], "members": [{"member": "Co(CO)₃(NO)", "r²SCAN+rVV10": 0.45, "HSE06-D3(BJ)": 0.2, "rev-vdW-DF2": 0.52, "RPBE": 1.24, "ωB97M-V": 0.05}, {"member": "CoCp(CO)₂", "note": "Its own record lists a doubt.", "r²SCAN+rVV10": 1.06, "HSE06-D3(BJ)": 0.77, "rev-vdW-DF2": 1.16, "RPBE": 2.09}], "agreement": {"margin": 0.03, "all methods but RPBE": {"on_each_member's_sign": {"agree": 2, "disagree": 0}, "on_each_pair's_order": {"agree": 1, "disagree": 0}}, "all methods": {"on_each_member's_sign": {"agree": 2, "disagree": 0}, "on_each_pair's_order": {"agree": 1, "disagree": 0}}, "HSE06-D3(BJ) against r²SCAN+rVV10": {"on_each_member's_sign": {"agree": 2, "disagree": 0}, "on_each_pair's_order": {"agree": 1, "disagree": 0}, "mean_difference": -0.27, "mean_absolute_difference_as_percent_of_the_mean_size": 35.8, "mean_absolute_difference_in_changes_between_members_as_percent_of_their_mean_size": 6.6}, "rev-vdW-DF2 against r²SCAN+rVV10": {"on_each_member's_sign": {"agree": 2, "disagree": 0}, "on_each_pair's_order": {"agree": 1, "disagree": 0}, "mean_difference": 0.085, "mean_absolute_difference_as_percent_of_the_mean_size": 11.3, "mean_absolute_difference_in_changes_between_members_as_percent_of_their_mean_size": 4.9}, "RPBE against r²SCAN+rVV10": {"on_each_member's_sign": {"agree": 2, "disagree": 0}, "on_each_pair's_order": {"agree": 1, "disagree": 0}, "mean_difference": 0.91, "mean_absolute_difference_as_percent_of_the_mean_size": 120.5, "mean_absolute_difference_in_changes_between_members_as_percent_of_their_mean_size": 39.3}}}]}